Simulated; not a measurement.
{"formula": "La4Si2Sb", "space_group": "I-42d", "property": "relaxed structure and formation energy", "method": {"name": "r²SCAN", "program": "dft", "known_error": "On alloys and other crystals with few anions or none in our tests, it missed measured formation enthalpies by 0.05 eV per atom and volumes by 1.5% on average. Its competing phases and elements may have used any of our builds. Put on one zero, their energies agreed within 0.13 meV per atom in nine of ten, but about one magnetic run in fifty ended in another state."}, "notes": ["A learned potential took the relaxation's first steps, and DFT finished it. No distortion of lower symmetry was looked for, except any that an order of spins or orbitals brings, so the crystal may be unstable against one.", "The values with spin–orbit coupling rest on a further run, with no atom moved. All the others leave it out.", "The hull is built from a list of measured and predicted phases of these elements, in the same method. Most of those were relaxed by a learned potential and then loosely by DFT, which in a few left the potential's cell as it was.", "The states at the Fermi level are averaged over about 0.1 eV.", "The formation energy is relative to double hcp La, diamond Si and rhombohedral Sb.", "Our list of phases has no other structure of this formula, so none was compared."], "structure": {"cell": {"a": 9.499, "c": 9.429}, "sites": [["La", "16e", 0.0683, 0.175, 0.316], ["Si", "8d", 0.3728, 0.25, 0.125], ["Sb", "4a", 0, 0, 0]], "relaxed_in": "r²SCAN", "before_relaxation": {"source": "a guess, made by putting other elements into another crystal's structure, and relaxing or resizing it with learned potentials", "space_group": "I-42d", "cell": {"a": 9.375, "c": 9.403}, "sites": [["La", "16e", 0.072, 0.1739, 0.3159], ["Si", "8d", 0.3731, 0.25, 0.125], ["Sb", "4a", 0, 0, 0]]}}, "values": {"formation_energy_eV_per_atom": -0.951, "energy_above_hull_meV_per_atom": 9, "cohesive_energy_eV_per_atom": 4.89, "band_gap_eV": 0.0, "states_at_fermi_level_per_eV_per_atom": 0.93, "unenhanced_sommerfeld_coefficient_mJ_per_K2_per_mol_of_atoms": 2.19, "density_g_per_cm3": 5.73, "volume_Å3_per_atom": 30.39, "magnetic_order": "none", "formation_energy_with_spin_orbit_eV_per_atom": -0.953, "band_gap_with_spin_orbit_eV": 0.0, "states_at_fermi_level_with_spin_orbit_per_eV_per_atom": 0.93, "dimensions_of_bonding": 3, "is_polar": false, "nearest_neighbours_Å": {"La–Si": 3.05, "La–Sb": 3.22}, "neighbours": {"La": "4 Si at 3.05 to 3.48 Å, 2 Sb at 3.22 and 3.47 Å and 3 La (1 at 3.57, 1 at 3.63 and 1 at 3.87 Å)", "Si": "8 La at 3.05 to 3.48 Å", "Sb": "8 La (4 at 3.22 and 4 at 3.47 Å)"}, "lowest_mixture_of_other_formulas": [{"formula": "La4Si3", "space_group": "I-43d", "share_of_atoms": 0.6, "formation_energy_eV_per_atom": -0.762, "structure_is_by_analogy": true}, {"formula": "La5SiSb2", "space_group": "Pnma", "share_of_atoms": 0.229, "formation_energy_eV_per_atom": -1.052, "structure_is_by_analogy": true}, {"formula": "LaSb", "space_group": "Fm-3m", "share_of_atoms": 0.171, "formation_energy_eV_per_atom": -1.534, "structure_is_from": "the Materials Project"}], "energy_above_that_mixture_meV_per_atom": 9}, "notes_on_the_results": {"notes": ["The relaxed crystal is itself among the listed phases, one built by analogy with a form of La₄Sn₂Sb.", "No lower state came from starting with parallel or opposed spins."]}, "run_times": {"relaxation_and_ground_state": ["The learned potential PET-MAD, first guess at the structure, which DFT may not use (14 atoms): 12 s on 4 vCPUs (AMD EPYC).", "r²SCAN single point, 3 runs (14 atoms): from 18 s (5×5×5 k-mesh, light settings) to 49 s (3×3×3 k-mesh, spin-polarised) on 4 vCPUs (AMD EPYC), summing to 1.9 min.", "r²SCAN single point, 13 runs (14 atoms, 5×5×5 k-mesh, spin-polarised, light settings): 15 to 33 s each on 16 vCPUs (AMD EPYC), summing to 4.9 min.", "r²SCAN relaxation (14 atoms, 5×5×5 k-mesh, 5 steps): 19 s on 16 vCPUs (AMD EPYC).", "r²SCAN single point with band energies (14 atoms, 5×5×5 k-mesh, bands at 59 k-points): 24 s on 16 vCPUs (AMD EPYC).", "r²SCAN single point with density of states (14 atoms, 45 k-points, 360-point k-mesh for the density of states): 14 s on 16 vCPUs (AMD EPYC).", "r²SCAN+SOC single point with density of states (14 atoms, 45 k-points, 360-point k-mesh for the density of states): 55 s on 16 vCPUs (AMD EPYC).", "Together these used 2.0 vCPU-hours."]}}